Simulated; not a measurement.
{"material": "amorphous Ni₅₄N₂₇Zr₁₉", "nominal_atomic_percent": {"N": 27.0, "Ni": 54.0, "Zr": 19.0}, "how_its_cells_were_made": "The learned potential PET-MAD-S 1.6 cooled 6 melts of about 100 atoms (starting temperature 2800 to 3300 K) at 62 to 74 K/ps, with its pressure corrected to DFT's, to 45% of their starting temperature, and then to 300 K in a few ps. VASP, in r²SCAN at one k-point, without spin, then relaxed each glass's atoms and volume at 0 K. Springs keep nitrogen atoms from pairing while a cell is hot, so a real melt might lose that nitrogen as gas. So fast a quench leaves more disorder than a real glass has, and the composition may really crystallise or unmix.", "caution": "Some of these results are doubtful; see the notes after them.", "cells": 6, "density": {"method": "The volume that VASP's r²SCAN gave after the learned potential's quench.", "known_error": "Against 31 measured amorphous metals it was 3% high on average, and its root-mean-square error in a change was 9%.", "g_per_cm3": 7.42}, "resistivity": {"method": "Calculated by the Kubo–Greenwood formula, in r²SCAN without spin, by our plane-wave PAW DFT code, at 500 eV on a shifted 3×3×3 mesh. The formula's delta function is broadened to a half-width of 0.1 eV at 1/e of its height. The cells' conductivities are averaged over the axes and then over the cells. The structure is VASP's relaxed one, with no thermal motion, so the temperature enters only by the Fermi function. Spin–orbit coupling, localisation beyond the cell, and a real sample's impurities, voids and surfaces are left out.", "known_error": "It narrowly missed our bar on 93 measured amorphous metals with under 40% of Mn, Fe and Co. It was about 10% low on average, and the root-mean-square error of the logarithm was 26% (32% among films), against 53% for one constant. By a split made afterwards, the 71 that are based on transition metals give 21% against 28%, with 83% of clearly different pairs in the right order, where our bar is 85%. All ten that measure over 300 µΩ cm came out at 0.4 to 0.7 of that. Only one of the 93 held nitrogen, and none was a boride or phosphide of an early transition metal.", "numerical_tests": "In tests on other cells, a 4×4×4 mesh moved seven resistivities by −2 to +7%. In PBEsol, 200 atoms moved three glasses' by about 1%, and raised a better conductor's by 19%. Our own sum on VASP's matrix elements agreed within 3% in three cells, in r²SCAN and PBEsol.", "cautions": ["Some of these results are doubtful; see the notes after them."], "at_300_k_microohm_cm": 261.0, "its_standard_error_over_the_cells": 9.0, "by_cell_microohm_cm": {"1": 268.0, "2": 237.0, "3": 249.0, "4": 296.0, "5": 276.0, "6": 250.0}, "at_other_broadenings_microohm_cm": {"0.05 eV": 270.0, "0.2 eV": 244.0, "0.4 eV": 225.0}, "notes_on_the_results": {"cautions": ["In cells 1, 3, 4, 5 and 6, the program found no broadening at which the conductivity is level at 300 K.", "The ten checked alloys that were calculated at over 200 µΩ cm came out at 0.5 to 1.4 of their measured values, and mostly too low."]}}, "thermal_conductivity": {"method": "The electrons' part is from the same Kubo–Greenwood sums, in r²SCAN without spin, by our plane-wave PAW DFT code. The vibrations' part is by the harmonic theory of Allen and Feldman, in r²SCAN without spin, by our plane-wave PAW DFT code. That relaxed the atoms of cells 1 and 2 again, and found the force constants by perturbation theory, at 500 eV and Γ with the levels smeared by 0.2 eV. They were interpolated to 4×4×4 wavevectors, and the theory's delta function was given a standard deviation of 0.69 to 0.72 meV. The structure is frozen at every temperature. Anharmonicity and the long free paths of sound waves are left out.", "known_error": "It failed our check on 17 totals from laboratories, with a root-mean-square error of the logarithm of 44%, against 42% for a guess from one resistivity for all. Without one paper's three Fe–Sn films, whose values are indirect, those are 27 and 39%. By a split made afterwards, the seven non-magnetic ones, all bulk glasses of Zr or Pd, give 9 and 15%, but are too few to judge by. The electrons' part has the resistivity's error. In five non-magnetic glasses the vibrations' part was 0.4 to 0.8 of what the measured total leaves after the Wiedemann–Franz law. Only room temperature was compared.", "total_at_300_k_w_per_m_k": 3.53, "electrons_part_at_300_k_w_per_m_k": 2.87, "their_lorenz_number_v2_per_k2": 2.5e-08, "vibrations_part_at_300_k_w_per_m_k": 0.66, "total_by_temperature_w_per_m_k": {"100 K": 1.41, "150 K": 1.98, "200 K": 2.51, "250 K": 3.03, "300 K": 3.53, "400 K": 4.54, "500 K": 5.55, "600 K": 6.56}}, "thermopower": {"method": "The same Kubo–Greenwood sums, in r²SCAN without spin, by our plane-wave PAW DFT code.", "known_error": "It isn't converged in the mesh or the broadening, and halving or doubling that flipped its sign in about a third of 270 alloys. In three papers' nine glasses, eight of them based on Ca or Ga, its sign was right, and its root-mean-square error was 4 µV/K, against 6 for guessing zero. It didn't follow their changes with composition.", "at_300_k_microvolt_per_k": 7.8, "its_standard_error_over_the_cells": 1.0, "at_other_broadenings_microvolt_per_k": {"0.05 eV": 10.9, "0.2 eV": 4.6}}, "density_of_states": {"method": "Our sums over the same levels, in r²SCAN without spin, by our plane-wave PAW DFT code, each broadened by exp(−x²/s²) with s = 0.15 eV, and counting both spins.", "known_error": "It wasn't checked against measurements. A measured Sommerfeld coefficient is larger than the bare one, by the electrons' coupling to vibrations and spins.", "at_the_fermi_level_per_ev_and_atom": 0.71, "bare_sommerfeld_coefficient_mj_per_k2_and_mole_of_atoms": 1.7, "by_depth_below_the_fermi_level_per_ev_and_atom": {"0.5 eV": 1.37, "1 eV": 1.6, "1.5 eV": 1.57, "2 eV": 1.42, "2.5 eV": 1.43, "3 eV": 1.33, "3.5 eV": 0.93, "4 eV": 0.66, "4.5 eV": 0.6, "5 eV": 0.58, "5.5 eV": 0.56, "6 eV": 0.48, "6.5 eV": 0.41, "7 eV": 0.29, "7.5 eV": 0.22, "8 eV": 0.11}}, "thermodynamics": {"method": "Our harmonic sums over the modes of cells 1 and 2, in r²SCAN without spin, by our plane-wave PAW DFT code, at constant volume and with no part for electrons or spins.", "known_error": "They weren't checked against measurements. They leave out anharmonicity, expansion, the glass transition and the configurational entropy.", "heat_capacity_j_per_g_k": {"100 K": 0.215, "150 K": 0.295, "200 K": 0.345, "250 K": 0.379, "300 K": 0.401, "400 K": 0.428, "500 K": 0.443, "600 K": 0.451}, "vibrational_entropy_at_300_k_j_per_k_and_mole_of_atoms": 26.0, "zero_point_energy_mev_per_atom": 49.6}, "notes_on_the_results": {"caution": ["Some or all of this alloy's cells have partly unmixed, into domains about as wide as a cell. So the values can depend on the cell's size, and needn't be a uniform glass's."]}, "run_times": ["r²SCAN ground state and Kubo–Greenwood sums in our DFT code, 6 runs (98 to 102 atoms): 158 to 210 s each on 16 vCPUs (AMD EPYC).", "r²SCAN relaxation, perturbation theory and Allen–Feldman sums in our DFT code, 2 runs (98 to 102 atoms): 590 to 682 s each on 16 vCPUs (AMD EPYC)."]}